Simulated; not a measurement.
{"formula": "Cs3Ag2InF9", "space_group": "P-3m1", "property": "relaxed structure and formation energy", "method": {"name": "r²SCAN", "program": "dft", "known_error": "On oxides and halides in our tests, it missed measured formation enthalpies by 0.07 eV per atom and volumes by 1% on average. Its competing phases and elements may have used any of our builds. Put on one zero, their energies agreed within 0.13 meV per atom in nine of ten, but about one magnetic run in fifty ended in another state."}, "notes": ["A learned potential took the relaxation's first steps, and DFT finished it. No distortion of lower symmetry was looked for, except any that an order of spins or orbitals brings, so the crystal may be unstable against one.", "The hull is built from a list of measured and predicted phases of these elements, in the same method. Most of those were relaxed by a learned potential and then loosely by DFT, which in a few left the potential's cell as it was.", "In our tests the cohesive energies of 22 transition metals missed by 0.4 eV per atom on average, and a compound carries its elements' errors in proportion.", "The states at the Fermi level are averaged over about 0.1 eV.", "A label such as Cs1 counts that element's sites, in the structure's order.", "The formation energy is relative to bcc Cs, fcc Ag, tetragonal In and F₂ molecules.", "Our list of phases has no other structure of this formula, so none was compared.", "Without a U, r²SCAN can turn an insulating oxide or halide with moments into a metal.", "r²SCAN can give a metal moments that are too large, or that the real one lacks, and can choose the wrong order."], "caution": "Some of these results are doubtful; see the notes after them.", "values": {"formation_energy_eV_per_atom": -2.442, "energy_above_hull_meV_per_atom": 14, "cohesive_energy_eV_per_atom": 3.65, "band_gap_eV": 0.0, "states_at_fermi_level_per_eV_per_atom": 0.18, "unenhanced_sommerfeld_coefficient_mJ_per_K2_per_mol_of_atoms": 0.43, "density_g_per_cm3": 5.51, "volume_Å3_per_atom": 18.09, "magnetic_order": "ferromagnetic", "kind_of_order_is_decided_in_this_method": false, "net_moment_μB_per_formula_unit": 1.0, "dimensions_of_bonding": 3, "is_polar": false, "nearest_neighbours_Å": {"In–F": 2.09, "Ag–F": 2.25, "Cs–F": 3.08}, "neighbours": {"Cs1": "12 F (6 at 3.17 and 6 at 3.20 Å) [CsF₁₂ cuboctahedron]", "Cs2": "12 F (3 at 3.08, 6 at 3.18 and 3 at 3.26 Å) [CsF₁₂ cuboctahedron]", "Ag": "6 F (3 at 2.25 and 3 at 2.40 Å) [AgF₆ octahedron]", "In": "6 F at 2.09 Å [InF₆ octahedron]", "F1": "2 Ag at 2.25 Å (180° apart) and 4 Cs (2 at 3.08 and 2 at 3.17 Å)", "F2": "1 In at 2.09 Å, 1 Ag at 2.40 Å (In–F–Ag 179°) and 4 Cs (2 at 3.18, 1 at 3.20 and 1 at 3.26 Å)"}, "shortest_distances_of_other_pairs_Å": {"Cs–Ag": 3.78, "Cs–In": 3.9}, "lowest_mixture_of_other_formulas": [{"formula": "Cs2AgInF6", "space_group": "Fm-3m", "share_of_atoms": 0.667, "formation_energy_eV_per_atom": -2.641, "structure_is_from": "the Materials Project"}, {"formula": "CsAgF3", "space_group": "I4/mcm", "share_of_atoms": 0.333, "formation_energy_eV_per_atom": -2.085, "structure_is_from": "the Materials Project"}], "energy_above_that_mixture_meV_per_atom": 14}, "structure": {"cell": {"a": 6.334, "c": 7.808}, "sites": [["Cs", "1a", 0, 0, 0], ["Cs", "2d", "1/3", "2/3", 0.3177], ["Ag", "2d", "1/3", "2/3", 0.8331], ["In", "1b", 0, 0, 0.5], ["F", "3e", 0.5, 0, 0], ["F", "6i", 0.156, 0.844, 0.6532]], "relaxed_in": "r²SCAN", "before_relaxation": {"source": "a calculated one from the Alexandria database", "space_group": "P-3m1", "cell": {"a": 6.455, "c": 7.949}, "sites": [["Cs", "1a", 0, 0, 0], ["Cs", "2d", "1/3", "2/3", 0.3183], ["Ag", "2d", "1/3", "2/3", 0.8343], ["In", "1b", 0, 0, 0.5], ["F", "3e", 0.5, 0, 0], ["F", "6i", 0.1555, 0.8445, 0.653]]}}, "notes_on_the_results": {"notes": ["Through its 6 F, Ag shares corners with 3 Ag (Ag–F–Ag 180°) and 3 In. Through its 6 F, In shares corners with 6 Ag. That count leaves out Cs.", "The magnetic order is undecided, since the lowest states are too close to rank with confidence.", "The Ag ions lie on a symmetry axis and, by a rough count from the net moment, may have their d level partly filled, and no run started from a Jahn–Teller distortion that alternates from ion to ion. So r²SCAN could have missed a gap that needs such a distortion, or an order of the orbitals or charges.", "Its Fermi level lies about 0.2 eV below a gap of about 2.5 eV, with 1 hole between them for every 15 atoms."]}, "run_times": {"relaxation_and_ground_state": ["The learned potential PET-MAD, first guess at the structure, which DFT may not use (15 atoms): 15 s on 4 vCPUs (AMD EPYC).", "r²SCAN single point, 4 runs (15 atoms): from 6 s (36 k-points, spin-polarised) to 14 s (135 k-points, light settings) on 4 vCPUs (AMD EPYC), summing to 39 s.", "r²SCAN single point, 11 runs (spin-polarised): from 10 s (15 atoms, 384 k-points, light settings) to 35 s (60 atoms, 96 k-points, light settings) on 16 vCPUs, summing to 3.8 min.", "r²SCAN relaxation (15 atoms, 144 k-points, spin-polarised, 4 steps): 15 s on 16 vCPUs (Intel Xeon).", "r²SCAN single point (15 atoms, 135 k-points, spin-polarised, light settings): 61 s on 4 vCPUs (AMD EPYC).", "r²SCAN single point with band energies, 2 runs (15 atoms, 486 k-points, spin-polarised): 10 s (bands at 18 k-points) and 48 s (bands at 117 k-points) on 16 vCPUs.", "Together these used 88 vCPU-minutes."]}}